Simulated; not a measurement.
{"kind": "a ferroelectric domain wall in a random alloy", "material": "Zn₀.₈₃₃Be₀.₁₆₇O", "phase": "wurtzite (P6₃mc), whose non-polar parent has flat hexagonal layers. That phase is assumed, and needn't be the stable one, nor switch in practice", "condition": "on its own relaxed lattice", "wall": "180° wall on (10-10), the zigzag inversion boundary IDB*", "method": "Plane-wave PAW DFT at 0 K, with no applied field and no zero-point energy, in the DFT code, whose builds are named with the runs below. The main method is r²SCAN+rVV10, on whose forces the structures were relaxed. The periodic cell has 216 sites and two walls, and is 24 Å long. It holds one random arrangement (number 1), with the guests spread evenly over the planes, and its lattice is the single domain's, relaxed in the host's shape. The wall's energy is the mean of four walls, from two cells in which the domains have changed places, so that the alloy's local preference for either domain cancels. One wall was then put at four places, 2.7 Å apart, which climbing elastic bands join, with the wall held flat, so that all the rows of atoms in one plane reverse together. A wall that moves row by row meets lower barriers. The learned potential PET-MAD proposed starts and steps. It relaxed 6 shaken copies of each single domain, 11 of each place of the wall and several starting paths for each band, and DFT tried the lowest. A copy of a single domain in which a row had reversed wasn't counted, though in a rich alloy one can be lower. The values in r²SCAN, PBEsol, LDA and HSE06 are single points on the main method's structures, stretched as each one's lattice of the pure host is, which tend to agree better than separate relaxations would. In a rich alloy the pure host's stretch leaves the other methods under stress. The DFT code's energies are on a shifted 2×2×1 k-mesh, at a cutoff of 540 eV (510 in HSE06). Its search for lower electronic states was on for each of those points, which were closed shells, without spin.", "numerical_checks": "One arrangement in a small cell is only a sample. Along one series of AlScN the wall's energy strayed from a smooth trend by up to about 20%. Barriers hold only for the cell that is named, since in AlN eight lone defects' effects on one changed by 100% of their mean size, on average, in a cell of twice the area.", "series": ["The 180° wall on (10-10), the zigzag inversion boundary IDB*, in ZnO alloyed with Be, in arrangement 1, changing the share of its Zn that is replaced", "The 180° wall on (10-10), the zigzag inversion boundary IDB*, in ZnO with about 17% of its Zn replaced, in arrangement 1, changing the guests"], "lab_check": "No measured barrier or binding energy was found, nor any directly measured wall energy, so those are unchecked. The main method met five of six marks on walls' structure and gap, which were set beforehand. At GaN's (10-10) wall one domain's Ga layers lie 7.5 pm along c from the other's N layers, against a measured 8 ± 1 (7% less), and the wall expands by 4.7 pm, against 0 ± 4, which is the miss (1.7% of the planes' spacing; Labat et al., doi:10.1021/acsnano.5b03857). That plane is lower than (11-20), as is seen. The gap there is unchanged within 0.4%, where luminescence suggests a fall of 0.55% (arXiv:1607.04036). That met its mark only barely, so small changes of a gap shouldn't be trusted. In GaN with 31% Sc, the steps between facing columns are 2% larger for the metals, and 15% smaller for N, than those imaged in a film that its authors modelled at that share (arXiv:2312.08645).", "wall_energy_mJ_per_m2": {"r²SCAN+rVV10": 187, "r²SCAN": 169, "PBEsol": 166, "LDA": 194, "HSE06": 145}, "mean_barrier_of_the_three_steps_in_both_directions_mJ_per_m2": {"r²SCAN+rVV10": 283, "r²SCAN": 277, "PBEsol": 280, "LDA": 311, "HSE06": 271}, "agreement": "The methods agree on the sign of the wall's energy, and span 25% of the largest value. The methods agree on the sign of the mean barrier to one step of the wall, and span 13% of the largest value.", "frame": "The wall lies in the xy plane, with the domain A above it and B below, and a step moves it upwards, so that B grows. From the non-polar parent, A's cations are shifted against its anions towards +x, and B's towards −x, and at a 90° wall both towards +z as well. A row is a line of atoms along x.", "steps": [{"band": 1, "cations_in_the_rows_that_reverse": {"Zn": 10, "Be": 2}, "barrier_upwards_and_downwards_eV": {"r²SCAN+rVV10": [1.464, 1.714], "r²SCAN": [1.434, 1.677], "PBEsol": [1.438, 1.677], "LDA": [1.573, 1.822], "HSE06": [1.403, 1.647]}}, {"band": 2, "cations_in_the_rows_that_reverse": {"Zn": 10, "Be": 2}, "barrier_upwards_and_downwards_eV": {"r²SCAN+rVV10": [1.899, 1.745], "r²SCAN": [1.854, 1.748], "PBEsol": [1.888, 1.722], "LDA": [2.054, 1.823], "HSE06": [1.801, 1.79]}}, {"band": 3, "cations_in_the_rows_that_reverse": {"Zn": 10, "Be": 2}, "barrier_upwards_and_downwards_eV": {"r²SCAN+rVV10": [1.731, 1.528], "r²SCAN": [1.697, 1.506], "PBEsol": [1.724, 1.551], "LDA": [1.877, 1.699], "HSE06": [1.662, 1.474]}}], "in_r²SCAN+rVV10": {"lattice_Å": {"a": 3.129, "c": 5.063}, "shift_between_the_domains_as_a_share_of_the_pure_host's": 0.991, "wall's_area_in_the_cell_Å2": 95.0, "pure_host's_wall_energy_mJ_per_m2": 185, "bonds_and_charges": {"about": "An ion's neighbours are the counter-ions within 1.27 times the mean of its three shortest bonds.", "in_a_single_domain": {"Zn": {"ions_by_number_of_neighbours": {"4": 90}, "shortest_mean_longest_bond_Å": [1.922, 1.963, 2.03], "least_and_most_Bader_charge": [1.27, 1.3]}, "O": {"least_and_most_Bader_charge": [-1.6, -1.29]}, "Be": {"ions_by_number_of_neighbours": {"4": 18}, "shortest_mean_longest_bond_Å": [1.626, 1.689, 1.86], "least_and_most_Bader_charge": [1.76, 1.77]}}, "within_2.9_Å_of_the_walls": {"Zn": {"ions_by_number_of_neighbours": {"4": 40}, "shortest_mean_longest_bond_Å": [1.904, 1.96, 2.065], "least_and_most_Bader_charge": [1.27, 1.3]}, "O": {"least_and_most_Bader_charge": [-1.52, -1.29]}, "Be": {"ions_by_number_of_neighbours": {"4": 8}, "shortest_mean_longest_bond_Å": [1.629, 1.68, 1.815], "least_and_most_Bader_charge": [1.76, 1.77]}}}}, "gap_on_the_k-mesh,_which_misses_Γ,_in_a_single_domain_and_with_the_walls_eV": {"r²SCAN+rVV10": [2.45, 2.46], "HSE06": [3.69, 3.7]}, "structure_in_r²SCAN+rVV10": {"about": "The atoms within 2.9 Å of the plane where the domains were joined, in Å.", "cell": [[10.127, 0.0, 0.0], [0.0, 9.386, 0.0], [-0.119, 1.52, 24.459]], "atoms": ["Zn -0.256 6.343 -1.897", "O 2.904 6.254 -2.024", "Zn -0.268 -0.050 -1.789", "O 3.238 -0.075 -1.832", "Zn -0.219 3.035 -1.855", "O 2.916 3.059 -1.828", "Zn 4.864 6.335 -1.869", "O 7.895 6.483 -1.711", "Be 4.886 -0.092 -1.880", "O 7.915 -0.236 -1.703", "Zn 4.882 3.055 -1.811", "O 7.933 3.060 -1.797", "Zn 2.447 7.803 -0.906", "O 0.486 7.803 -0.914", "Zn 2.470 1.430 -0.873", "O 0.455 1.510 -0.910", "Zn 2.252 4.703 -1.056", "O 0.221 4.702 -0.998", "Be 7.289 7.806 -0.935", "O 5.586 7.988 -1.089", "Zn 7.352 1.439 -0.903", "O 5.353 1.297 -1.099", "Zn 7.517 4.754 -0.886", "O 5.485 4.708 -1.001", "Zn 0.374 7.827 1.002", "O 2.399 7.995 1.078", "Zn 0.429 1.543 1.021", "O 2.458 1.366 1.109", "Zn 0.223 4.752 0.940", "O 2.246 4.727 0.901", "Zn 5.413 7.857 0.860", "O 7.446 7.626 0.797", "Zn 5.251 1.477 0.881", "O 7.273 1.524 1.046", "Zn 5.485 4.731 0.941", "O 7.498 4.903 1.112", "Be 2.932 9.348 1.864", "O -0.313 9.390 1.862", "Zn 2.860 3.150 1.850", "O -0.233 3.128 1.880", "Zn 2.875 6.276 1.886", "O -0.483 6.309 1.850", "Zn 7.889 9.234 1.848", "O 4.606 9.319 1.857", "Zn 7.924 3.146 1.910", "O 4.823 3.136 1.771", "Be 7.987 6.340 1.775", "O 4.811 6.294 1.802"]}, "run_times": ["r²SCAN+rVV10 relaxation of the unit cell, with starts or steps proposed by the learned potential PET-MAD, and its Berry phases (4 atoms): 22 s on 8 vCPUs (AMD EPYC).", "r²SCAN+rVV10 relaxations and elastic bands of a clean wall in the DFT code, with starts or steps proposed by the learned potential PET-MAD (36 atoms): 310 s on 8 vCPUs (AMD EPYC).", "r²SCAN+rVV10 single points, with a search for lower electronic states (36 atoms): 49 s on 8 vCPUs (AMD EPYC).", "r²SCAN+rVV10 relaxations of the alloy's two single domains, in the DFT code, with starts or steps proposed by the learned potential PET-MAD (216 atoms): 397 s on 16 vCPUs (Intel Xeon).", "r²SCAN+rVV10 relaxations of the alloy with the wall at one place, in the DFT code, with starts or steps proposed by the learned potential PET-MAD, 5 runs (216 atoms): 238 to 489 s each on 16 vCPUs (AMD EPYC, AMD EPYC 9755, Intel Xeon).", "r²SCAN+rVV10 elastic bands of one step of the wall, in the DFT code, with starts or steps proposed by the learned potential PET-MAD, 3 runs (216 atoms): 3,871 to 4,814 s each on 16 vCPUs (AMD EPYC, Intel Xeon).", "r²SCAN+rVV10 single points, with a search for lower electronic states (216 atoms): 511 s on 16 vCPUs (AMD EPYC).", "r²SCAN relaxation of the unit cell, with starts or steps proposed by the learned potential PET-MAD, and its Berry phases (4 atoms): 23 s on 8 vCPUs (AMD EPYC).", "r²SCAN single points, with a search for lower electronic states (216 atoms): 556 s on 16 vCPUs (AMD EPYC).", "PBEsol relaxation of the unit cell, with starts or steps proposed by the learned potential PET-MAD, and its Berry phases (4 atoms): 19 s on 8 vCPUs (AMD EPYC).", "PBEsol single points, with a search for lower electronic states (216 atoms): 1,025 s on 16 vCPUs (Intel Xeon).", "LDA relaxation of the unit cell, with starts or steps proposed by the learned potential PET-MAD, and its Berry phases (4 atoms): 22 s on 8 vCPUs (AMD EPYC).", "LDA single points, with a search for lower electronic states (216 atoms): 467 s on 16 vCPUs (AMD EPYC).", "HSE06 relaxation of the unit cell, with starts or steps proposed by the learned potential PET-MAD (4 atoms): 25 s on 8 vCPUs (AMD EPYC).", "HSE06 single points, with a search for lower electronic states (216 atoms): 9,325 s on 32 vCPUs (Intel Xeon)."]}